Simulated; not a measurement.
{"formula": "Na2BeO2", "space_group": "P2_1/c", "property": "refractive index and optical absorption", "method": {"name": "r²SCAN by independent particles, moved to HSE06's gap, without excitons, local fields, phonons or spin–orbit coupling", "program": "dft", "known_error": "In our tests on 54 crystals with direct gaps over 1.2 eV, it missed the refractive index measured below the gap by 3% on average, while Abbe numbers were about a quarter too high, and absorption near the edge was often only half the measured."}, "notes": ["The onsets rest on HSE06's gap, which is too narrow in such oxides, and leave out excitons, which lower a real edge and so take back some of that error: little of it in MgO, and more than all of it in cubic Li₂O.", "The remaining notes are on the crystal's structure and ground state.", "A measured crystal that otherwise matches it is reported with a distortion to a lower symmetry, which the calculated one lacks.", "The gap in r²SCAN is typically 20 to 30% too narrow, by our tests."], "caution": "The crystal's structure or ground state is in some doubt; see the notes after the results.", "values": {"refractive_index_at_long_wavelengths": 1.57, "electronic_permittivity": 2.45, "refractive_index_at_589_nm": 1.59, "birefringence_at_long_wavelengths": 0.002, "birefringence_at_589_nm": 0.002, "abbe_number": 37, "onset_of_direct_absorption_at_1_per_μm_eV": 4.85, "onset_above_band_gap_eV": 0.37, "onset_of_direct_absorption_at_10_per_μm_eV": 5.37, "direct_absorption_at_589_nm_per_μm": 0, "efficiency_of_an_ideal_solar_cell_0.5_μm_thick_by_direct_absorption_percent": 0.0}, "structure": {"cell": {"a": 7.84, "b": 5.279, "c": 12.785, "beta": 118.4}, "sites": [["Na", "4e", 0.0729, 0.0516, 0.1257], ["Na", "4e", 0.1757, 0.5564, 0.2652], ["Na", "4e", 0.3539, 0.6689, 0.5343], ["Na", "4e", 0.4193, 0.1187, 0.6674], ["Be", "4e", 0.0896, 0.0428, 0.4609], ["Be", "4e", 0.2604, 0.1181, 0.3771], ["O", "4e", 0.1266, 0.6153, 0.8584], ["O", "4e", 0.1315, 0.6321, 0.0771], ["O", "4e", 0.2455, 0.2245, 0.977], ["O", "4e", 0.3623, 0.1916, 0.3062]], "relaxed_in": "r²SCAN", "starting_structure": "a measured one from the Crystallography Open Database"}, "ground_state": {"method": "r²SCAN", "program": "dft", "energy_above_hull_meV_per_atom": 0, "magnetic_order": "none"}, "notes_on_the_results": {"notes": ["Every transition is moved up by 0.98 eV, which makes the least direct gap 4.54 eV, as in HSE06. The band gap in HSE06 is 4.48 eV, and without phonons nothing is absorbed between the two.", "The transition across r²SCAN's least direct gap, at Γ, is weak: its Kane energy 2|p|²/m is 0.06 eV, as a mean over polarisations. The first transition at that point whose mean Kane energy is 1 eV or more lies 0.30 eV higher.", "Direct absorption that is under 1 per μm, but can still matter in a thick piece, begins at the least direct gap of 4.54 eV.", "Some polarisation reaches 1 per μm at 4.82 eV, and at 4.93 eV all of them do, a spread of 0.11 eV. The first polarisation lies nearly perpendicular to the ab plane and the last at 8° from a, 88° apart.", "Up to 12 eV, the mean ε₂, smoothed, has peaks of 1.9 at 9.8 eV and 2.1 at 11.7 eV.", "The remaining notes are on the crystal's structure and ground state.", "The crystal's relaxation began in space group P2_1 with 40 atoms in the primitive cell, and ended within 0.03 Å of the higher symmetry of space group P2_1/c.", "Only estimates put some other structures of this formula higher, so one may still be lower. They rest partly on a stored DFT result in the DFT code's r²SCAN+rVV10, shifted by a fit to the scale of the DFT code's r²SCAN, and partly on a structure that a learned potential relaxed, and DFT didn't."]}, "run_times": {"this_property": ["HSE06 single point with band energies (40 atoms, 12 k-points, bands at 6 k-points): 45 s on 16 vCPUs (AMD EPYC).", "r²SCAN single point with independent-particle optics, 2 runs (40 atoms, 36 k-points): 21 s (1 k-point for the optics, 64 empty bands) and 3.7 min (106 empty bands) on 16 vCPUs (AMD EPYC).", "Together these used 77 vCPU-minutes."]}}